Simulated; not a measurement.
{"formula": "RbVBr3", "space_group": "P6_3/mmc", "property": "band gap", "method": {"name": "HSE06, without phonons or spin–orbit coupling", "program": "dft", "known_error": "In our tests on 44 magnetic insulators of 3d metals, HSE06 missed the measured gap, mostly an edge of absorption, by 0.7 eV on average, and was usually too wide."}, "notes": ["Whether the gap is direct is judged in the zone of the magnetic cell, which is twice as large as the crystal's primitive cell and folds its bands.", "Excitations within a partly filled d shell can absorb light far below this gap.", "The remaining notes are on the crystal's structure and ground state.", "r²SCAN+U+rVV10 can choose the wrong magnetic order, or give one to a crystal that really has none."], "structure": {"cell": {"a": 7.388, "c": 6.256}, "sites": [["Rb", "2c", "1/3", "2/3", 0.25], ["V", "2a", 0, 0, 0], ["Br", "6h", 0.8343, 0.6686, 0.25]], "relaxed_in": "r²SCAN+U+rVV10 (U = 1 eV on V)", "starting_structure": "a measured one from the Crystallography Open Database"}, "values": {"band_gap_eV": 4.1, "gap_type": "indirect, but nearly direct", "least_direct_gap_eV": 4.11, "sizes_of_the_largest_moments_within_atomic_spheres_μB": {"V": 2.54}}, "measured": ["Measured: ordered moment 1.53 μB (for V, neutron diffraction)."], "ground_state": {"method": "r²SCAN+U+rVV10", "program": "dft", "energy_above_hull_meV_per_atom": 0, "band_gap_eV": 3.14, "magnetic_order": "antiferromagnetic"}, "run_times": {"this_property": ["HSE06 single point with band energies (20 atoms, 12 k-points, bands at 10 k-points, spin-polarised): 57 s on 16 vCPUs (AMD EPYC)."]}}